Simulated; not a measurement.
{"formula": "MnTiSe3", "space_group": "C2/m", "property": "magnetocrystalline anisotropy and orbital moments", "method": {"name": "r²SCAN with spin–orbit coupling, in the projected form, by second variation", "program": "dft", "known_error": "On insulators with first-row d³ or high-spin d⁵ ions in our tests, it missed the measured anisotropy by up to 0.35 meV per magnetic atom. On eight of those in the DFT code, second variation missed by up to 0.13 meV, which was half of that crystal's measured value, and gave the wrong sign for one with a tiny anisotropy. r²SCAN has no unique form for spins that can tilt. On 60 random magnets with small cells, in the DFT code but with older PAW data and coarser k-meshes, the spin–orbit part in its multicollinear form, which we trust less, differed from the projected form's by a median of 21%, and had the other sign for 6. In the projected form, second variation came within 10% of self-consistent runs for 56 of the 58 of those that had both."}, "notes": ["These values belong to the calculated collinear order, which may well not be the real one, and another order would have others.", "The anisotropy is for 0 K, and includes the dipolar energy. We haven't tested the orbital moments against measurements.", "An element's sites are numbered as they come in the structure.", "The remaining notes are on the crystal's structure and ground state.", "r²SCAN can choose the wrong magnetic order, or give one to a crystal that really has none."], "caution": "Some of these results are doubtful; see the notes after them.", "structure": {"cell": {"a": 6.392, "b": 11.482, "c": 6.46, "beta": 109.53}, "sites": [["Mn", "4g", 0, 0.1615, 0], ["Ti", "4h", 0, 0.339, 0.5], ["Se", "4i", 0.2663, 0, 0.2569], ["Se", "8j", 0.2486, 0.3189, 0.2598]], "relaxed_in": "r²SCAN", "starting_structure": "a calculated one from the Alexandria database"}, "values": {"anisotropy_constant_MJ_per_m3": 0.14, "anisotropy_energy_meV_per_magnetic_atom": 0.094, "easy_axis": "[1 0 −0.69]", "hard_axis": "[0.85 0 1]", "direction_is_clear_of_the_known_error": false, "orbital_moments_μB": {"spins along [1 0 −0.69]": {"Mn": 0.017, "Se1": 0.0}, "spins along b": {"Mn": 0.013, "Se1": -0.002}}}, "ground_state": {"method": "r²SCAN", "program": "dft", "energy_above_hull_meV_per_atom": 105, "magnetic_order": "antiferromagnetic", "kind_of_order_is_decided_in_this_method": false}, "notes_on_the_results": {"notes": ["In the calculated order, spins are parallel out to 3.71 Å, and opposed in all of the Mn–Mn pairs at 3.79 Å. The real crystal's pattern can be another.", "Spin–orbit coupling is added to the collinear state by second variation. In r²SCAN the spin moments within atomic spheres are Mn ±4.29 μB. Without spin–orbit coupling, and on a rough k-mesh, the gap is about 0.2 eV.", "The easiest direction comes out as [1 0 −0.69]. Spins along b cost 0.094 meV per magnetic atom more, and along [0.85 0 1], the hardest, 0.171. The barrier between the first two is K = 0.135 MJ/m³, to within about 0.003 from the k-points and their smearing. In our tests on insulators semilocal functionals have missed by as much as this K, so which direction is easiest is in some doubt.", "In meV per magnetic atom, the energy along b less that along [1 0 −0.69] is made of +0.129 from spin–orbit coupling in second variation and −0.034 from the dipolar fields between the atoms (without a sample's shape). Half the change in each element's spin–orbit energy is Mn +0.109, Ti +0.010, Se +0.008. That splits what two elements cause together equally between them, and would add up to the first part if second order were exact.", "Orbital moments are means over a site's atoms, projected on orthogonalised (Löwdin) atomic orbitals, in second variation, and positive where parallel to the atom's spin.", "The dipolar part is summed over the spin density of the run without spin–orbit coupling. It leaves out each atom's field on itself, taking an atom to be all the points that lie nearest to it.", "In its projected form, r²SCAN sees the spin density only along the direction that is being tested, so a tilt of the spins away from that direction has no exchange field.", "The finest k-mesh has 720 points, with a smearing of 0.1 eV. The directions are compared by their free energies at that smearing. The PAW data and the cutoff, of 528 eV, are the defaults of the DFT code.", "The remaining notes are on the crystal's structure and ground state.", "The magnetic order is undecided, since the lowest states are too close to rank with confidence.", "Calculated moments can open a gap as narrow as this crystal's in one that is really a metal, as r²SCAN's do in TaSe₂, though a real gap may also be wider."]}, "run_times": {"this_property": ["r²SCAN single point (20 atoms, 90 k-points, spin-polarised): 50 s on 16 vCPUs (Intel Xeon).", "NumPy and SciPy, dipolar sum over the spin density: 15 s on 16 vCPUs (Intel Xeon).", "r²SCAN single point with force-theorem magnetic anisotropy, continued from the converged state (20 atoms, 90 k-points, 720-point k-mesh for the non-self-consistent bands, spin-polarised): 10 min on 16 vCPUs (Intel Xeon).", "Together these used 3.0 vCPU-hours."]}}